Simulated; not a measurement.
{"title": "H₂O breaking the Ge–Ge back bond of (*Ge)₃GeCl, on Ge(111), with one Cl on each top Ge atom", "sort": "cleavage of a back bond", "process": "chemical etching, by neutral molecules or atoms in a vacuum, with no ions, light or solvent", "equation": "(*Ge)₃GeCl + H₂O(g) → (*Ge)₂GeCl(OH) + *GeH", "notation": "A star marks an atom that is bound to the rest of the solid, a dot a dangling bond, and (g) one molecule or atom in the gas.", "surface": "Ge(111), with one Cl on each top Ge atom.", "molecules": ["H₂O, water"], "series": [{"series": "A molecule breaks one of a surface atom's bonds (the proton's relay: none; the surface: Ge(111), with one Cl on each top Ge atom; the site: 1; the bond: to *Ge (a back bond); the atom's end groups: Cl; the atom's bonds to the solid: 3)", "what_changes": "the etchant", "here": "H₂O"}, {"series": "A molecule breaks one of a surface atom's bonds (the etchant: H₂O; the proton's relay: none; the atom's end groups: Cl; the atom's bonds to the solid: 3; the kind of bond: one to the solid)", "what_changes": "the surface and its site, and where an atom has unlike bonds the one that breaks", "here": "Ge(111), with one Cl on each top Ge atom; site 1; (*Ge)₃GeCl; bond to *Ge (a back bond)"}, {"series": "A molecule breaks one of a surface atom's bonds (the etchant: H₂O; the proton's relay: none; the surface: Ge(111), with one Cl on each top Ge atom; the site: 1; the atom's end groups at first: Cl; the kind of bond: one to the solid; the earlier steps' gas: Cl₂)", "what_changes": "the number of earlier steps on that atom", "here": "0, (*Ge)₃GeCl, bond to *Ge (a back bond)"}, {"series": "A molecule breaks one of a surface atom's bonds (the etchant: H₂O; the proton's relay: none; the surface: Ge(111), with one X on each top Ge atom; the site: 1; the bond: to *Ge (a back bond); the atom's end groups: X; the atom's bonds to the solid: 3)", "what_changes": "the halogen X", "here": "Cl"}], "method": {"slab": "The slab was cut from the bulk crystal, with 3 bilayers and an H-capped back. The lowest bilayer and its H are held. For this record DFT relaxed all but the 27 held atoms of the slab's 72 (Ge₅₄H₉Cl₉), in a periodic cell of 12.00 by 12.00 Å at 120° (1.25 nm²) that is 25 Å high. The cell's sides and the held atoms' places were set beforehand, with our DFT code, another plane-wave PAW code.", "dft": "Plane-wave PAW DFT in VASP 6.6.1, with a cutoff of 500 eV, a 2×2 mesh of k-points shifted from Γ by 0.5 and 0.5 of a step, Gaussian smearing of 0.01 eV and a dipole correction. Each gas is one molecule in a box, at the same cutoff. The PAW datasets are VASP's Cl_h, Ge_GW, Ge_d, H_GW and O_GW_new, whose projectors are applied in real space on slabs. Of an element's two, the one with the d shell as valence is for its atoms in the bonds that the search named, those that leave, those bound to N, O or F before the step, and a gas's. Structures were converged on r²SCAN+rVV10's own forces, to 0.03 eV/Å unless a doubt says otherwise, by our optimiser, in which a learned potential only chooses the next point. Each energy is then a single point from a fresh start, with its total moment held at a whole number. Where a closed shell on a slab had orbitals that polarise easily, or a narrow gap, a start with opposed moments was tried too, and a triplet if that won, if the gap was narrow or, in r²SCAN+rVV10, if one atom had filled and empty levels close together. A molecule with a small gap was tried at other total moments. Other methods began from r²SCAN+rVV10's moments, and on a slab kept an open shell's total. The lowest state is given, and that search can miss a lower one. The values in HSE06-D3(BJ), rev-vdW-DF2 and RPBE are such single points on r²SCAN+rVV10's structures, and not those methods' own minima or saddles. RPBE has no dispersion term, so can put a state that dispersion binds, as it does a large adsorbed molecule, far too high. Short launches in RPBE start each run, seed its spins, and print the charges of r²SCAN+rVV10's orbitals, which they then hold still. Their energies and forces, of which VASP can warn, aren't used. HSE06's exact exchange is on VASP's coarser grid (PRECFOCK = Fast), which by an estimate puts about 1% of such cases off by 0.02 to 0.05 eV, or over 10% of a small value.", "search": "Paths were searched with the potential PET-MAD (PET-MAD-S 1.6, learned from r²SCAN without spin), with D3(BJ) added. From 3 choices of reacting atoms it relaxed 105 poses with the bonds half made, tried to climb from 11 of them to saddles, and drove the bonds from 10 other starts, and found 10 paths, repeats included. One of the lowest paths was then tried in DFT. Each saddle has a negative curvature in DFT, and was followed down on both sides. A lower path, or another reaction altogether, may exist. Any barrier between the gas and the path's start wasn't searched for in DFT. Beside those counts, a second search from 30 new starts, with another learned potential, offered DFT no further path. The lowest product was also sought by a second search, from new starts.", "clusters": "A value “on a cluster” is the slab's in HSE06-D3(BJ), plus the named method's less HSE06-D3(BJ)'s on H17ClGe7O, which is cut from each structure around the reacting atoms, with H on its 15 cut bonds. A gas is its own cluster. Those runs are PySCF's, all-electron and scalar-relativistic (X2C), with density fitting and no counterpoise correction. The functionals are in x2c-TZVPPall with added diffuse functions, and the VV10 and rVV10 terms are evaluated on densities that were converged without them. Whatever the cluster leaves out, such as most of a molecule's binding by dispersion, stays the hybrid's. As a test of the cut, the change from r²SCAN+rVV10 to HSE06-D3(BJ) in the barrier differs by 0.03 eV between cluster and slab, or 1% of that value. In six steps of deposition, ωB97M-V's values on a cluster lay a mean 0.07 eV (6%) from its values on the whole slab in our DFT code, mostly binding more, and 0.19 eV (25%) for one adsorption.", "zero_point_terms": "They are harmonic, from the vibrations of 11 atoms at and around the reacting bonds, with all the others held. DFT's are from central differences of 0.03 Å, which soften the turning of an X–H, so that a free H₂'s or HF's reads up to about 200i cm⁻¹. "}, "known_errors": ["Where 17 saddles from the same search were set against experiments, mostly for small molecules on silicon and metals, r²SCAN+rVV10's energy from the gas was off by 0.38 eV on average (70% of their mean size), and too low in 16. Against seven measured activation energies of eliminations from silanes, halodisilanes and germanes in the gas, r²SCAN+rVV10 with zero-point terms was off by 0.18 eV on average (8%), and missed our mark on the changes between like reactions (0.28 eV off, or about 100% of their mean size). On those molecules ωB97M-V (7%) and CCSD(T) (5%) met our marks. The highest step of one atom's removal didn't predict the measured activation energies of eight whole etches of Si and SiO₂, and missed our mark. Three of those, all by halogens or their atoms, had a stage for which no path to a stable product was found, and the other five were off by 0.8 eV on average (about 80%). These checks, and any counts of repeated searches, are from calculations in our DFT code, another code. The quickest 26 of 28 steps that were searched afresh in both codes had the same sort of outcome, though in one a search found only a part of the path. Their r²SCAN+rVV10 barriers and other energies differed by a mean 0.018 eV (under 2%), and by at most 0.05 eV but for two reaction energies (0.13 and 0.28 eV), whose searches probably found different products. The other 2 weren't compared.", "In a random 44 steps with a whole barrier, a harder search from another seed moved that by a mean 0.04 eV (3%), and lowered no highest saddle by over 0.05 eV, but in two it found only a barrier 0.3 or 0.5 eV (5 or 48%) higher. Of eight with a partial or stray path, it lowered one by 1.05 eV (75% of those barriers' mean). Of 11 with no barrier, it gave a saddle in one. ", "Energies are electronic ones, extrapolated to no smearing, with no zero-point, thermal or entropy terms and no spin–orbit coupling. They hold for this slab and coverage, and the slab's size wasn't varied for this case."], "reacting_bonds": {"mechanism_searched": "The reacting Ge atom gains OH, and the Ge atom from which it parts gains H.", "site_and_mechanism": "directly", "bonds_to_form": ["Ge46–O73", "Ge39–H74"], "bonds_to_break": ["O73–H74", "Ge46–Ge39"]}, "outcome": "One saddle was found on the path.", "values": [{"quantity": "barrier", "definition": "The energy of the saddle less that of the adsorbed complex. The path itself starts 0.25 eV above the latter, and no barrier between those two was calculated.", "eV": {"r²SCAN+rVV10": 2.21, "HSE06-D3(BJ)": 2.43, "rev-vdW-DF2": 2.16, "RPBE": 2.79, "ωB97M-V on a cluster": 2.44}, "agreement": "The slab's 3 methods with dispersion span 0.27 eV, or 12% of r²SCAN+rVV10's value.", "zero_point_term_to_add_eV": {"r²SCAN+rVV10": -0.09}}, {"quantity": "saddle's energy from the gas", "definition": "The energy of the saddle less that of the reactants apart. It's negative where the saddle lies below the gas's level.", "eV": {"r²SCAN+rVV10": 2.06, "HSE06-D3(BJ)": 2.3, "rev-vdW-DF2": 2.04, "RPBE": 2.83, "ωB97M-V on a cluster": 2.32}, "agreement": "The slab's 3 methods with dispersion agree on the sign, and span 0.26 eV, or 13% of r²SCAN+rVV10's value. RPBE, without dispersion, has the same sign as r²SCAN+rVV10.", "zero_point_term_to_add_eV": {"r²SCAN+rVV10": -0.06}}, {"quantity": "reverse barrier", "definition": "The energy of the saddle less that of the path's end.", "eV": {"r²SCAN+rVV10": 1.03, "HSE06-D3(BJ)": 1.09, "rev-vdW-DF2": 1.0, "RPBE": 1.08, "ωB97M-V on a cluster": 1.23}, "agreement": "The slab's 3 methods with dispersion span 0.09 eV, or 9% of r²SCAN+rVV10's value.", "zero_point_term_to_add_eV": {"r²SCAN+rVV10": -0.06}}, {"quantity": "largest rise", "definition": "Each method's own largest rise from one state to a later one, between the reactants and the products, among the states that it calculated. In r²SCAN+rVV10 it's from the adsorbed complex to the saddle.", "eV": {"r²SCAN+rVV10": 2.21, "HSE06-D3(BJ)": 2.43, "rev-vdW-DF2": 2.16, "RPBE": 2.83, "ωB97M-V on a cluster": 2.44}, "agreement": "The slab's 3 methods with dispersion span 0.27 eV, or 12% of r²SCAN+rVV10's value.", "zero_point_term_to_add_eV": {"r²SCAN+rVV10": -0.09}}, {"quantity": "adsorption energy", "definition": "The energy of the adsorbed complex less that of the reactants apart. It's negative where the gas binds, before it reacts. Only places near the reacting sites were searched.", "eV": {"r²SCAN+rVV10": -0.15, "HSE06-D3(BJ)": -0.12, "rev-vdW-DF2": -0.12, "RPBE": 0.04, "ωB97M-V on a cluster": -0.11}, "agreement": "The slab's 3 methods with dispersion agree on the sign, and span 0.03 eV, or 20% of r²SCAN+rVV10's value. RPBE, without dispersion, has the opposite sign to r²SCAN+rVV10.", "zero_point_term_to_add_eV": {"r²SCAN+rVV10": 0.03}}, {"quantity": "reaction energy", "definition": "The energy of the path's end less that of the reactants apart. It's negative where the step releases energy. The product is the minimum in which this path ends, and may not be the lowest.", "eV": {"r²SCAN+rVV10": 1.03, "HSE06-D3(BJ)": 1.21, "rev-vdW-DF2": 1.04, "RPBE": 1.75, "ωB97M-V on a cluster": 1.09}, "agreement": "The slab's 3 methods with dispersion agree on the sign, and span 0.18 eV, or 17% of r²SCAN+rVV10's value. RPBE, without dispersion, has the same sign as r²SCAN+rVV10.", "zero_point_term_to_add_eV": {"r²SCAN+rVV10": 0.0}}], "rate_constants": {"about": "log₁₀ of rates in s⁻¹ over one saddle at one site, by harmonic transition-state theory. Each takes its method's energies, and r²SCAN+rVV10's quantum vibrations of the atoms that the zero-point terms cover, with those under 50 cm⁻¹ raised to that. The spread is that of the methods with dispersion. It isn't the whole error, since tunnelling, other paths, anharmonic motion and the other atoms' entropy are left out. None is given where a barrier is too low for the theory, or from a molecule that the method binds by under 3kT. They haven't been checked against measurements, and aren't rates of growth or etching.", "tables": [{"of": "From the gas over the saddle. It's for a free site and an ideal gas at 1 Torr, and holds while adsorbed molecules mostly desorb again. None is given where they would mostly fill the site.", "rates": [{"celsius": 25, "log10_per_second": {"r²SCAN+rVV10": -31.6, "HSE06-D3(BJ)": -35.6, "rev-vdW-DF2": -31.2, "RPBE": -44.5, "ωB97M-V on a cluster": -36.0}, "spread_in_decades": 4.8}, {"celsius": 250, "log10_per_second": {"r²SCAN+rVV10": -17.2, "HSE06-D3(BJ)": -19.5, "rev-vdW-DF2": -17.0, "RPBE": -24.6, "ωB97M-V on a cluster": -19.7}, "spread_in_decades": 2.7}, {"celsius": 600, "log10_per_second": {"r²SCAN+rVV10": -9.4, "HSE06-D3(BJ)": -10.8, "rev-vdW-DF2": -9.3, "RPBE": -13.8, "ωB97M-V on a cluster": -10.9}, "spread_in_decades": 1.6}]}, {"of": "From the adsorbed complex over the saddle. The molecule can desorb instead, so this doesn't rank gases by how readily they react.", "rates": [{"celsius": 25, "log10_per_second": {"r²SCAN+rVV10": -25.8, "HSE06-D3(BJ)": -29.4, "rev-vdW-DF2": -24.9, "RPBE": null, "ωB97M-V on a cluster": -29.6}, "spread_in_decades": 4.7}]}, {"of": "Backwards from the path's end over the saddle.", "rates": [{"celsius": 25, "log10_per_second": {"r²SCAN+rVV10": -4.0, "HSE06-D3(BJ)": -4.9, "rev-vdW-DF2": -3.3, "RPBE": -4.7, "ωB97M-V on a cluster": -7.4}, "spread_in_decades": 4.1}, {"celsius": 250, "log10_per_second": {"r²SCAN+rVV10": 3.2, "HSE06-D3(BJ)": 2.7, "rev-vdW-DF2": 3.6, "RPBE": 2.8, "ωB97M-V on a cluster": 1.3}, "spread_in_decades": 2.3}, {"celsius": 600, "log10_per_second": {"r²SCAN+rVV10": 7.0, "HSE06-D3(BJ)": 6.7, "rev-vdW-DF2": 7.3, "RPBE": 6.8, "ωB97M-V on a cluster": 5.9}, "spread_in_decades": 1.4}]}]}, "notes": ["A separate search over sites and conformers found no product of this equation alone that lies more than 0.05 eV below this path's."], "states": {"about": "All of these are r²SCAN+rVV10's, unless a key names another method. An atom's number is its place in the cell, and a bonded neighbour is any atom within about 1.3 times the sum of the covalent radii, which at a saddle can be a mere contact. Energies count from the surface before the step, with any arriving gas far away. An imaginary wavenumber is from DFT's curvature along a direction that the optimiser's model gave, so its size is roughly a lower limit. Stiff vibrations are the harmonic ones above 1300 cm⁻¹, of the atoms around the reacting bonds alone. A slab's gap and edges are those of the whole thin slab at its k-points, surface states and underside included, so they aren't the material's own. Those points omit Γ, so they can overstate even the slab's gap, and serve only to compare states. Where a molecule has no bound empty level, its LUMO is a state of its box. The dipole is the whole cell's, and is positive where its positive end is on top. Bader's charges are left out where their basins were doubtful, and on a slab with covalent bonds between like atoms, where their signs can mislead. Hirshfeld's are on another scale, and are usually several times smaller. ", "in_order": [{"state": "the surface before the step", "is": "a minimum", "lengths_Å": {"Ge46–Ge39": 2.44}, "bonded_neighbours_Å": {"Ge39": "Ge46 2.44, Ge54 2.44, Ge48 2.44, Ge30 2.45", "Ge46": "Cl64 2.15, Ge39 2.44, Ge40 2.44, Ge37 2.44"}, "hirshfeld_charges_e": {"Ge39": -0.01, "Ge46": 0.11}, "gap_eV": {"r²SCAN+rVV10": 1.37, "HSE06-D3(BJ)": 1.72}, "band_edges_from_the_vacuum_eV": {"r²SCAN+rVV10": {"highest_filled": -6.28, "lowest_empty": -4.91}, "HSE06-D3(BJ)": {"highest_filled": -6.53, "lowest_empty": -4.81}}, "dipole_e_Å": -1.17}, {"state": "the arriving gas", "is": "a molecule of H₂O", "lengths_Å": {"O73–H74": 0.96}, "stiff_vibrations_per_cm": [1629, 3778, 3882], "bonded_neighbours_Å": {"O73": "H74 0.96, H75 0.96", "H74": "O73 0.96"}, "hirshfeld_charges_e": {"O73": -0.31, "H74": 0.15}, "homo_lumo_gap_eV": {"r²SCAN+rVV10": 7.19, "HSE06-D3(BJ)": 7.95}}, {"state": "the adsorbed complex", "is": "a minimum off the path, the lowest that was found with the gas whole, which may lie at another site", "energy_eV": -0.15, "lengths_Å": {"O73–H74": 0.96, "H74–Cl72": 2.77, "H74–Cl64": 2.8}, "stiff_vibrations_per_cm": [1625, 3771, 3871], "bonded_neighbours_Å": {"Cl64": "Ge46 2.16", "Cl72": "Ge54 2.16", "O73": "H75 0.96, H74 0.96", "H74": "O73 0.96"}, "hirshfeld_charges_e": {"Cl64": -0.09, "Cl72": -0.08, "O73": -0.32, "H74": 0.09}, "gap_eV": {"r²SCAN+rVV10": 1.37, "HSE06-D3(BJ)": 1.72}, "dipole_e_Å": -1.37}, {"state": "the path's start", "is": "a minimum", "energy_eV": 0.1, "lengths_Å": {"Ge46–O73": 3.34, "Ge39–H74": 3.41, "O73–H74": 0.96, "Ge46–Ge39": 2.45}}, {"state": "the saddle", "is": "a saddle", "energy_eV": 2.06, "lengths_Å": {"Ge46–O73": 1.84, "Ge39–H74": 1.64, "O73–H74": 1.35, "Ge46–Ge39": 3.46}, "angles_deg": {"H74–O73–Ge46": 83, "Ge39–Ge46–O73": 59, "O73–H74–Ge39": 170, "Ge46–Ge39–H74": 28}, "imaginary_wavenumber_per_cm": 728, "stiff_vibrations_per_cm": [1444, 3592], "bonded_neighbours_Å": {"Ge39": "H74 1.64, Ge30 2.38, Ge48 2.41, Ge54 2.41", "Ge46": "O73 1.84, Cl64 2.14, Ge37 2.45, Ge40 2.46", "O73": "H75 0.98, Ge46 1.84", "H74": "Ge39 1.64"}, "hirshfeld_charges_e": {"Ge39": -0.05, "Ge46": 0.25, "O73": -0.21, "H74": -0.01}, "gap_eV": {"r²SCAN+rVV10": 1.28, "HSE06-D3(BJ)": 1.65}, "dipole_e_Å": -1.08}, {"state": "the path's end", "is": "a minimum", "energy_eV": 1.03, "lengths_Å": {"Ge46–O73": 1.79, "Ge39–H74": 1.55, "O73–H74": 2.32, "Ge46–Ge39": 3.3}, "stiff_vibrations_per_cm": [1954, 3751], "bonded_neighbours_Å": {"Ge39": "H74 1.55, Ge30 2.41, Ge54 2.42, Ge48 2.42", "Ge46": "O73 1.79, Cl64 2.16, Ge37 2.47, Ge40 2.47", "O73": "H75 0.97, Ge46 1.79", "H74": "Ge39 1.55"}, "hirshfeld_charges_e": {"Ge39": 0.06, "Ge46": 0.26, "O73": -0.28, "H74": -0.09}, "gap_eV": {"r²SCAN+rVV10": 1.43, "HSE06-D3(BJ)": 1.78}, "dipole_e_Å": -1.06}]}, "structures": {"about": "Positions in Å of the reacting groups and the atoms that hold them, with the vacuum along +z. The minima and saddles are r²SCAN+rVV10's. The slab is periodic in its plane, so two bonded atoms may be printed a cell apart.", "the path's start": "Ge30 4.00 4.62 11.77; Ge37 2.00 8.08 14.04; Ge39 4.00 4.62 14.33; Ge40 6.01 8.08 14.02; Ge46 4.01 7.00 14.88; Ge48 6.07 3.42 14.87; Ge54 1.94 3.42 14.88; Cl64 4.06 7.55 16.97; O73 3.90 4.69 17.28; H74 3.90 3.79 17.63; H75 4.69 5.10 17.63", "the saddle": "Ge30 4.00 4.62 11.52; Ge37 2.00 8.13 14.22; Ge39 3.99 4.61 13.91; Ge40 6.04 8.11 14.20; Ge46 4.02 7.67 15.53; Ge48 5.94 3.46 14.72; Ge54 2.08 3.40 14.74; Cl64 4.03 8.91 17.27; O73 3.83 6.11 16.48; H74 3.89 5.54 15.25; H75 4.62 5.80 16.96", "the path's end": "Ge30 4.00 4.50 11.49; Ge37 2.01 8.19 14.20; Ge39 4.01 4.59 13.90; Ge40 6.01 8.19 14.20; Ge46 4.01 7.50 15.47; Ge48 6.00 3.57 14.81; Ge54 2.02 3.57 14.81; Cl64 4.00 8.50 17.39; O73 3.98 5.83 16.12; H74 4.02 6.14 13.82; H75 4.00 5.81 17.09"}, "run_times": ["search for the step's paths with the learned potential PET-MAD and D3(BJ) (75 atoms): 728 s on 16 vCPUs (Intel Xeon).", "starts for a second search with the learned potential PET-MAD and D3(BJ) (75 atoms): 208 s on 8 vCPUs (AMD EPYC).", "searches for saddles and their ends with a learned potential, and not DFT (75 atoms): 39 s on one shared H100.", "search for the lowest product with the learned potential PET-MAD and D3(BJ) (75 atoms): 149 s on 16 vCPUs (AMD EPYC).", "first guesses at the step's saddles with the learned potential PET-MAD and D3(BJ) (75 atoms): 125 s on 16 vCPUs (AMD EPYC).", "relaxations with a learned potential, and not DFT (75 atoms): 31 s on one shared H100.", "checks of the proposed structures with the learned potential PET-MAD and D3(BJ) (75 atoms): 15 s on 8 vCPUs (Intel Xeon).", "single points of a molecule or a capped cluster in HSE06-D3(BJ), ωB97M-V, r²SCAN+rVV10, in a triple-zeta basis, in PySCF, 4 runs (23 to 26 atoms): 216 to 285 s each on 16 vCPUs (AMD EPYC, Intel Xeon).", "single points of a molecule or a capped cluster in HSE06-D3(BJ), ωB97M-V, r²SCAN+rVV10, in a triple-zeta basis, in PySCF (3 atoms): 12 s on 8 vCPUs (AMD EPYC)."]}